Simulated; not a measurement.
{"formula": "CaRhIrSi2", "space_group": "I-4m2", "property": "relaxed structure and formation energy", "method": {"name": "r²SCAN", "program": "our DFT code", "known_error": "On alloys and other crystals with few anions or none in our tests, it missed measured formation enthalpies by 0.05 eV per atom and volumes by 1.5% on average. Its competing phases and elements may have used one too. Put on one zero, their energies agreed within 0.13 meV per atom in nine of ten, but about one magnetic run in fifty ended in another state."}, "notes": ["A learned potential took the relaxation's first steps, and DFT finished it. No distortion of lower symmetry was looked for, except any that an order of spins or orbitals brings, so the crystal may be unstable against one.", "The values with spin–orbit coupling rest on a further run, with no atom moved. All the others leave it out. In our tests on six compounds, our DFT code and VASP differed by 0.01 eV per atom on average in the coupling's effect on the formation energy.", "The hull is built from a list of measured and predicted phases of these elements, in the same method. Most of those were relaxed by a learned potential and then loosely by DFT, which in a few left the potential's cell as it was.", "In our tests the cohesive energies of 22 transition metals missed by 0.4 eV per atom on average, and a compound carries its elements' errors in proportion.", "The states at the Fermi level are averaged over about 0.1 eV.", "The formation energy is relative to fcc Ca, fcc Rh, fcc Ir and diamond Si.", "Our list of phases has no other structure of this formula, so none was compared."], "values": {"formation_energy_eV_per_atom": -1.04, "energy_above_hull_meV_per_atom": 0, "cohesive_energy_eV_per_atom": 5.84, "band_gap_eV": 0.0, "states_at_fermi_level_per_eV_per_atom": 0.26, "unenhanced_sommerfeld_coefficient_mJ_per_K2_per_mol_of_atoms": 0.61, "density_g_per_cm3": 7.81, "volume_Å3_per_atom": 16.63, "magnetic_order": "none", "formation_energy_with_spin_orbit_eV_per_atom": -1.03, "band_gap_with_spin_orbit_eV": 0.0, "states_at_fermi_level_with_spin_orbit_per_eV_per_atom": 0.26, "dimensions_of_bonding": 3, "is_polar": false, "nearest_neighbours_Å": {"Ir–Si": 2.38, "Rh–Si": 2.38, "Ca–Si": 3.15}, "neighbours": {"Ca": "8 Si at 3.15 Å, 4 Rh at 3.23 Å and 4 Ir at 3.23 Å [2 more Si at 3.73 Å]", "Rh": "4 Si at 2.38 Å, 4 Ir at 2.88 Å and 4 Ca at 3.23 Å", "Ir": "4 Si at 2.38 Å, 4 Rh at 2.88 Å and 4 Ca at 3.23 Å", "Si": "2 Rh at 2.38 Å, 2 Ir at 2.38 Å, 1 Si at 2.54 Å and 4 Ca at 3.15 Å [1 more Ca at 3.73 Å]"}, "lowest_mixture_of_other_formulas": [{"formula": "CaIr2Si2", "space_group": "I4/mmm", "share_of_atoms": 0.5, "formation_energy_eV_per_atom": -1.022, "structure_is_by_analogy": true}, {"formula": "CaRh2Si2", "space_group": "I4/mmm", "share_of_atoms": 0.5, "formation_energy_eV_per_atom": -1.046, "structure_is_from": "the Materials Project"}], "energy_above_that_mixture_meV_per_atom": -6}, "structure": {"cell": {"a": 4.078, "c": 10}, "sites": [["Ca", "2a", 0, 0, 0], ["Rh", "2c", 0, 0.5, 0.25], ["Ir", "2d", 0, 0.5, 0.75], ["Si", "4e", 0, 0, 0.3732]], "relaxed_in": "r²SCAN", "before_relaxation": {"source": "a calculated one from the Open Quantum Materials Database", "space_group": "I-4m2", "cell": {"a": 4.102, "c": 10.02}, "sites": [["Ca", "2a", 0, 0, 0], ["Rh", "2c", 0, 0.5, 0.25], ["Ir", "2d", 0, 0.5, 0.75], ["Si", "4e", 0, 0, 0.3747]]}}, "notes_on_the_results": {"notes": ["The relaxed crystal is itself among the listed phases, one from Alexandria.", "No lower state came from starting with parallel or opposed spins."]}, "run_times": {"relaxation_and_ground_state": ["The learned potential PET-MAD, first guess at the structure, which DFT may not use (5 atoms): 9 s on 4 vCPUs (Intel Xeon).", "Our DFT code, r²SCAN single point, 11 runs: from 6 s (5 atoms, 512 k-points, light settings) to 34 s (10 atoms, 216 k-points, spin-polarised, light settings) on 4 vCPUs (AMD EPYC), summing to 2.3 min.", "Our DFT code, r²SCAN single point (10 atoms, 256 k-points, spin-polarised, light settings): 16 s on 16 vCPUs (AMD EPYC).", "Our DFT code, r²SCAN relaxation, 2 runs (5 atoms, 5 steps): 18 s (512 k-points) and 21 s (1,125 k-points) on 4 vCPUs (AMD EPYC).", "Our DFT code, r²SCAN single point with band energies (5 atoms, 512 k-points, bands at 284 k-points): 20 s on 4 vCPUs (AMD EPYC).", "Our DFT code, r²SCAN single point with density of states (5 atoms, 243 k-points, 1,944-point k-mesh for the density of states): 21 s on 4 vCPUs (AMD EPYC).", "Our DFT code, r²SCAN+SOC single point with density of states (5 atoms, 243 k-points, 1,944-point k-mesh for the density of states): 15 s on 16 vCPUs (AMD EPYC).", "Together these used 23 vCPU-minutes."]}}